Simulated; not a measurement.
{"formula": "Pd15Cu4Au", "space_group": "P4/mmm", "property": "relaxed structure and formation energy", "method": {"name": "r²SCAN", "program": "dft", "known_error": "On alloys and other crystals with few anions or none in our tests, it missed measured formation enthalpies by 0.05 eV per atom and volumes by 1.5% on average. Its competing phases and elements may have used any of our builds. Put on one zero, their energies agreed within 0.13 meV per atom in nine of ten, but about one magnetic run in fifty ended in another state."}, "notes": ["A learned potential took the relaxation's first steps, and DFT finished it. No distortion of lower symmetry was looked for, except any that an order of spins or orbitals brings, so the crystal may be unstable against one.", "The values with spin–orbit coupling rest on a further run, with no atom moved. All the others leave it out.", "The hull is built from a list of measured and predicted phases of these elements, in the same method. Most of those were relaxed by a learned potential and then loosely by DFT, which in a few left the potential's cell as it was.", "In our tests the cohesive energies of 22 transition metals missed by 0.4 eV per atom on average, and a compound carries its elements' errors in proportion.", "The states at the Fermi level are averaged over about 0.1 eV.", "A label such as Pd1 counts that element's sites, in the structure's order.", "The formation energy is relative to fcc Pd (ferromagnetic in r²SCAN, unlike the real metal; the moments lower that metal by about 10 meV per Pd atom), fcc Cu and fcc Au.", "Our list of phases has no other structure of this formula, so none was compared."], "structure": {"cell": {"a": 3.871, "c": 19.24}, "sites": [["Pd", "1a", 0, 0, 0], ["Pd", "2e", 0, 0.5, 0.5], ["Pd", "2g", 0, 0, 0.2053], ["Pd", "2g", 0, 0, 0.4015], ["Pd", "4i", 0, 0.5, 0.1068], ["Pd", "4i", 0, 0.5, 0.3033], ["Cu", "2h", 0.5, 0.5, 0.2048], ["Cu", "2h", 0.5, 0.5, 0.4017], ["Au", "1c", 0.5, 0.5, 0]], "relaxed_in": "r²SCAN", "before_relaxation": {"source": "a calculated one from the Alexandria database", "space_group": "P4/mmm", "cell": {"a": 3.905, "c": 19.588}, "sites": [["Pd", "1a", 0, 0, 0], ["Pd", "2e", 0, 0.5, 0.5], ["Pd", "2g", 0, 0, 0.2049], ["Pd", "2g", 0, 0, 0.4014], ["Pd", "4i", 0, 0.5, 0.1065], ["Pd", "4i", 0, 0.5, 0.303], ["Cu", "2h", 0.5, 0.5, 0.2044], ["Cu", "2h", 0.5, 0.5, 0.4013], ["Au", "1c", 0.5, 0.5, 0]]}}, "values": {"formation_energy_eV_per_atom": -0.06, "energy_above_hull_meV_per_atom": 1, "cohesive_energy_eV_per_atom": 4.08, "band_gap_eV": 0.0, "states_at_fermi_level_per_eV_per_atom": 1.09, "unenhanced_sommerfeld_coefficient_mJ_per_K2_per_mol_of_atoms": 2.57, "density_g_per_cm3": 11.79, "volume_Å3_per_atom": 14.41, "magnetic_order": "none", "formation_energy_with_spin_orbit_eV_per_atom": -0.062, "band_gap_with_spin_orbit_eV": 0.0, "states_at_fermi_level_with_spin_orbit_per_eV_per_atom": 1.1, "dimensions_of_bonding": 3, "is_polar": false, "nearest_neighbours_Å": {"Pd–Cu": 2.7, "Pd–Pd": 2.7, "Pd–Au": 2.74}, "neighbours": {"Pd1": "4 Au at 2.74 Å and 8 Pd at 2.82 Å [cuboctahedron]", "Pd2 and Pd6": "4 Cu at 2.71 Å and 8 Pd at 2.70 to 2.74 Å [cuboctahedron]", "Pd3 and Pd4": "8 Pd at 2.70 to 2.71 Å and 4 Cu at 2.74 Å [cuboctahedron]", "Pd5": "2 Cu at 2.70 Å, 8 Pd (2 at 2.71, 4 at 2.74 and 2 at 2.82 Å) and 2 Au at 2.82 Å [cuboctahedron]", "Cu1 and Cu2": "12 Pd at 2.70 to 2.74 Å [cuboctahedron]", "Au": "12 Pd (4 at 2.74 and 8 at 2.82 Å) [cuboctahedron]"}, "shortest_distances_of_other_pairs_Å": {"Cu–Cu": 3.78, "Au–Au": 3.87, "Cu–Au": 3.94}, "lowest_mixture_of_other_formulas": [{"formula": "PdCu", "space_group": "Pm-3m", "share_of_atoms": 0.4, "formation_energy_eV_per_atom": -0.124, "structure_is_from": "the Materials Project"}, {"formula": "Pd", "share_of_atoms": 0.4}, {"formula": "Pd3Au", "space_group": "Pm-3m", "share_of_atoms": 0.2, "formation_energy_eV_per_atom": -0.055, "structure_is_from": "the Materials Project"}], "energy_above_that_mixture_meV_per_atom": 1}, "notes_on_the_results": {"notes": ["The relaxed crystal is itself among the listed phases, one from Alexandria.", "Weak moments appear on a coarse mesh of k-points, but not on the finest."]}, "run_times": {"relaxation_and_ground_state": ["The learned potential PET-MAD, first guess at the structure, which DFT may not use (20 atoms): 12 s on 4 vCPUs (AMD EPYC).", "r²SCAN single point, 2 runs (20 atoms): 30 s (144 k-points, light settings) and 41 s (36 k-points, spin-polarised) on 4 vCPUs (Intel Xeon).", "r²SCAN single point, 14 runs (20 atoms): from 12 s (144 k-points, spin-polarised, light settings) to 2.7 min (864 k-points, spin-polarised) on 16 vCPUs, summing to 11 min.", "r²SCAN relaxation (20 atoms, 128 k-points, spin-polarised, 4 steps): 72 s on 16 vCPUs (Intel Xeon).", "r²SCAN single point with band energies (20 atoms, 144 k-points, bands at 111 k-points): 22 s on 16 vCPUs (Intel Xeon).", "r²SCAN single point with density of states (20 atoms, 98 k-points, 784-point k-mesh for the density of states): 21 s on 16 vCPUs (Intel Xeon).", "r²SCAN+SOC single point with density of states (20 atoms, 98 k-points, 784-point k-mesh for the density of states): 95 s on 16 vCPUs (Intel Xeon).", "Together these used 4.0 vCPU-hours."]}}